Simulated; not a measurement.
{"formula": "LiBa4Ta3O12", "space_group": "P6_3mc", "property": "the electronic and static permittivities, Born charges and optical vibrations at Γ", "method": {"name": "the dielectric response, starting from the crystal as relaxed in r²SCAN+D3", "program": "our DFT code", "run_in": "r²SCAN+D3", "as_run": ["Our DFT code calculated the response to a field and the vibrations at Γ by perturbation theory in r²SCAN+D3, for the relaxed crystal."], "by_quantity": ["birefringence: r²SCAN+D3, of the electrons alone, at long wavelengths; in size", "refractive index: r²SCAN+D3, of the electrons alone, at long wavelengths"], "in_general": "Perturbation theory gives the electronic permittivity and, except in most magnets, the Born charges. Where it can't take the ground state's functional, another stands in. Harmonic vibrations give the ions' part. Against measurements, r²SCAN's electronic permittivity was typically 5% off (HSE06's 2%), at worst 31% high or 66% low, and the top frequency 3%. Across 120 crystals, r²SCAN's static permittivity was typically 4% off below 20, and 21% above. Our DFT code gives the electrons' response and force constants. A repeat uses VASP. Our own scripts take slopes where runs give only forces or Berry phases, impose symmetry and sum rules, find the modes, and apply Gonze and Lee's formulas."}, "notes": ["Our DFT code calculated the response to a field and the vibrations at Γ by perturbation theory in r²SCAN+D3, for the relaxed crystal."], "values": {"electronic_permittivity": 4.34, "static_permittivity": 34.2, "refractive_index": 2.084, "birefringence": 0.062, "lowest_optical_vibration_at_Γ_in_cm⁻¹": 36, "highest_vibration_at_Γ_without_the_longitudinal_shift_in_cm⁻¹": 854, "highest_vibration_at_Γ_with_the_longitudinal_shift_in_cm⁻¹": 854}, "structure": {"cell": {"a": 5.779, "c": 19.07}, "sites": [["Li", "2a", 0, 0, 0.0236], ["Ba", "2a", 0, 0, 0.186], ["Ba", "2b", "1/3", "2/3", 0.0447], ["Ba", "2b", "1/3", "2/3", 0.442], ["Ba", "2b", "1/3", "2/3", 0.8201], ["Ta", "2a", 0, 0, 0.3799], ["Ta", "2b", "1/3", "2/3", 0.25], ["Ta", "2b", "1/3", "2/3", 0.6232], ["O", "6c", 0.1691, 0.8309, 0.3105], ["O", "6c", 0.1731, 0.8269, 0.5711], ["O", "6c", 0.1595, 0.8405, 0.932], ["O", "6c", 0.4989, 0.5011, 0.1925]], "relaxed_in": "r²SCAN+D3", "starting_structure": "a measured one from the Crystallography Open Database"}, "notes_on_the_results": {"notes": ["Electronic permittivity ε∞, with the ions held: 4.43 in the plane of a and b and 4.17 along c, with a mean of 4.34. Well below the gap and above the vibrations, the mean gives a refractive index of 2.084, and the birefringence is 0.062, with the lower index for a field along c.", "Born charges in e, as means over directions, with their range over an element's sites: Li +1.27, Ba +2.70 to +3.05, Ta +6.17 to +7.18, O −2.89 to −2.44.", "Static permittivity, with the ions free and the cell held: 39.2 in the plane of a and b and 24.1 along c, with a mean of 34.2. Of the 29.8 that the ions add to the mean, 11.5 comes from the vibration at 188 cm⁻¹ (kinetic energy 75% O and 24% Ta), 4.59 from that at 134 cm⁻¹ (65% Ba, 18% Ta and 16% O) and 3.34 from that at 86 cm⁻¹ (81% Ba). The polar vibrations' mean frequency, weighted by what each adds and taken over inverse squares, is 144 cm⁻¹.", "Optical vibrations at Γ, without the longitudinal shift, run from 36 to 854 cm⁻¹, and number 117. The lowest one's kinetic energy is 49% Ta, 35% Ba and 15% O, and the highest one's 99% O. With the field that a long polar wave brings, the polar vibrations reach 852 cm⁻¹ at most, so the highest frequency is still the 854 of one that isn't polar."]}, "run_times": {"this_calculation": ["Our DFT code, r²SCAN+D3 DFPT Γ-point phonons, permittivity and Born charges with their ground state (40 atoms, 32 k-points, 32-point k-mesh for the density and further k-points of its own for the field's response): 6.2 min on 16 vCPUs (AMD EPYC)."]}}